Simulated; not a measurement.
{"formula": "TlBa2(OH)7", "space_group": "C2/c", "property": "orbital make-up of the electronic states", "method": {"name": "r²SCAN, with Löwdin's projections of the states", "program": "our DFT code", "known_error": "In our tests on 61 crystals, our DFT code and VASP agreed within 0.05 eV on a centre and 1 point on a share nine times in ten, but another choice of orbitals often changes a share by 10 to 60% of itself, and typically moves a centre by 0.1 eV, or by 0.3 for an early metal's d and 0.7 for a metal's p."}, "notes": ["Our DFT code projects the states on free atoms' orbitals, made orthogonal by Löwdin's method, and our own script averages over energy, so counts and shares are approximate.", "A shell's centre is the mean energy of the middle 80% of its filled states, over all its element's atoms, and its marks are the means around their 10% and 90% points. Its count includes its share of the bonds, so a formally empty shell has one too.", "What a shell has below the lowest energy that is counted, as in the 2s bands of N, O and F, is left out, so its count can be short.", "Energies are from the valence-band top, and states are counted down to −12 eV, or −17 for Tl 6s and Ba 5p. A shell may have gaps between its marks, so its centre is a mean and needn't be a level. Weight in a distant band can pull a mark far out, and the centre too.", "The shares of the highest filled and the lowest empty state are means over any states that are degenerate with them. Those within 0.3 eV can differ, since a flatter band nearby can outweigh that state.", "The rest of the states lies in shells that aren't named, such as most elements' outer s, or in no orbital, as between the atoms. At the lowest empty state it is so large that the named shells are a poor description. Most metals' empty p shells aren't projected on, so their neighbours' counts and shares take in part of that weight.", "The empty d shell of Ba is projected on for the shares, and not for the counts.", "The d shell of Ba is wide enough to take in part of the neighbours' states, so its weight in the filled states can be too high.", "These states are calculated without spin–orbit coupling, which would split Ba 5p and Tl 6p.", "The remaining notes are on the crystal's structure and ground state.", "The gap in r²SCAN is typically 20 to 30% too narrow, by our tests."], "values": {"filled_shells": {"Tl 6s": {"electrons_per_atom": 0.8, "centre_eV": -5.2, "lower_mark_eV": -5.9, "upper_mark_eV": -3.3}, "Tl 6p": {"electrons_per_atom": 0.8, "centre_eV": -2.96, "lower_mark_eV": -6.3, "upper_mark_eV": -1.6}, "Ba 5p": {"electrons_per_atom": 5.9, "centre_eV": -10.13, "lower_mark_eV": -10.3, "upper_mark_eV": -9.0}, "O 2p": {"electrons_per_atom": 5.1, "centre_eV": -2.07, "lower_mark_eV": -5.2, "upper_mark_eV": -0.4}, "H 1s": {"electrons_per_atom": 0.3, "centre_eV": -4.77, "lower_mark_eV": -6.3, "upper_mark_eV": -3.6}}, "shares_within_0.3_eV_of_the_valence_band_top_percent": {"O 2p": 90, "Ba 5d": 2, "the rest": 8}, "shares_within_0.3_eV_of_the_conduction_band_bottom_percent": {"Tl 6s": 27, "O 2p": 25, "H 1s": 6, "Ba 5d": 1, "the rest": 39}, "shares_of_the_highest_filled_state_percent": {"O 2p": 91, "Ba 5d": 1, "the rest": 8}, "shares_of_the_lowest_empty_state_percent": {"Tl 6s": 25, "O 2p": 22, "H 1s": 6, "Ba 5d": 1, "the rest": 45}}, "structure": {"cell": {"a": 11.915, "b": 6.512, "c": 10.591, "beta": 98.65}, "sites": [["Tl", "4c", 0.25, 0.25, 0], ["Ba", "8f", 0.1197, 0.1885, 0.6327], ["O", "4e", 0, 0.5099, 0.25], ["O", "8f", 0.0972, 0.051, 0.8986], ["O", "8f", 0.1678, 0.4539, 0.4575], ["O", "8f", 0.1894, 0.2081, 0.196], ["H", "4e", 0, 0.362, 0.25], ["H", "8f", 0.1073, 0.4834, 0.3855], ["H", "8f", 0.1322, 0.0603, 0.3577], ["H", "8f", 0.1385, 0.3222, 0.2023]], "relaxed_in": "r²SCAN", "starting_structure": "a calculated one from the Materials Project"}, "ground_state": {"method": "r²SCAN", "program": "our DFT code", "energy_above_hull_meV_per_atom": 0, "magnetic_order": "none"}, "notes_on_the_results": {"notes": ["The highest energy at which Ba 5p holds most of the states is −9.93 eV, and the next band begins 0.35 eV above that."]}, "run_times": {"this_property": ["Our DFT code, r²SCAN single point with density of states, 2 runs (34 atoms, 75 k-points, 600-point k-mesh for the density of states): 61 to 68 s each on 16 vCPUs (AMD EPYC).", "Of these, the runs added for the analysis of the shells (methods run: r²SCAN) used 16 vCPU-minutes.", "Of these, the runs added for the analysis of the band edges (methods run: r²SCAN) used 18 vCPU-minutes.", "A calculation may also rest on runs that weren't added for it."]}}